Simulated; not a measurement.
{"formula": "NiCr2TiO6", "space_group": "R3", "property": "dielectric response", "method": {"name": "r²SCAN+U (U = 2.4 eV on Ni, 1 eV on Cr and 1.4 eV on Ti) finite displacements for the vibrations and the Born charges, by forces and Berry phases, and HSE06 perturbation theory for the electronic permittivity, at 0 K, in its magnetic order", "program": "dft", "known_error": "In our tests of this method on magnetic insulators in which HSE06 gave a value, most of them with a U, the electronic permittivity was typically 5% from the measured one (12 crystals, whose mean errors reached 10%), and the static one typically 7% (15, many measured at room temperature, whose mean errors reached 21%)."}, "notes": ["Perturbation theory here doesn't take r²SCAN with spin, so the electronic permittivity is HSE06's, on the same structure.", "The indices and the reflectance, at normal incidence, hold well below the gap and above the vibrations, and the polarisability is by Clausius and Mossotti's relation. A single permittivity is a mean over directions, and the single index and the reflectance follow from the mean electronic permittivity. The principal indices are listed lowest first, and the birefringence is their spread.", "Tensors have x along a and y in the plane of a and b, and a Born tensor is that of the atom at its site's listed position, with a row for each direction of the field. An element's sites are numbered in the structure's order.", "The listed frequencies are harmonic, at Γ and transverse, with each degenerate set given once. Stability away from Γ wasn't calculated.", "The static permittivity is for a cell that keeps its shape, so it leaves out any part from a piezoelectric strain.", "The remaining notes are on the crystal's structure and ground state.", "In our tests on oxides, the gap in r²SCAN with a U missed measured ones by 0.5 eV on average, and was about as often too wide as too narrow.", "r²SCAN+U can choose the wrong magnetic order, or give one to a crystal that really has none."], "values": {"static_permittivity": 14.1, "electronic_permittivity": 5.31, "ionic_permittivity": 8.83, "refractive_index": 2.3, "principal_refractive_indices": [2.286, 2.312, 2.312], "birefringence": 0.026, "reflectance_below_the_gap": 0.156, "electronic_polarisability_Å3_per_formula_unit": 13.9, "static_permittivity_tensor": [[13.7, 0, 0], [0, 13.7, 0], [0, 0, 15.0]], "electronic_permittivity_tensor": [[5.34, 0, 0], [0, 5.34, 0], [0, 0, 5.23]], "born_charges_e": [{"site": "Ni", "mean": 2.25, "tensor": [[2.2, 0.25, 0], [-0.25, 2.2, 0], [0, 0, 2.33]]}, {"site": "Cr1", "mean": 3.08, "tensor": [[3.29, -0.18, 0], [0.18, 3.29, 0], [0, 0, 2.65]]}, {"site": "Cr2", "mean": 3.33, "tensor": [[3.05, 0.08, 0], [-0.08, 3.05, 0], [0, 0, 3.88]]}, {"site": "Ti", "mean": 5.32, "tensor": [[5.6, -0.13, 0], [0.13, 5.6, 0], [0, 0, 4.78]]}, {"site": "O1", "mean": -2.47, "tensor": [[-2.14, -0.23, -0.91], [-0.2, -3.0, -0.44], [-1.07, -0.6, -2.28]]}, {"site": "O2", "mean": -2.19, "tensor": [[-2.58, 0.36, -0.09], [0.34, -1.71, 0.55], [-0.06, 0.59, -2.27]]}], "infrared_active_frequencies_cm-1": [209, 246, 256, 281, 315, 357, 361, 408, 416, 429, 461, 491, 502, 522, 570, 597, 637, 687], "permittivity_that_each_adds": [0.01, 0.28, 0.78, 0.6, 0.1, 0.32, 1.04, 0.0, 0.57, 0.18, 1.72, 0.87, 1.07, 0.32, 0.86, 0.03, 0.04, 0.02], "other_optical_frequencies_cm-1": [], "highest_polar_longitudinal_frequency_cm-1": 755}, "structure": {"cell": {"a": 5.01, "c": 13.675}, "sites": [["Ni", "3a", 0, 0, 0], ["Cr", "3a", 0, 0, 0.2029], ["Cr", "3a", 0, 0, 0.6997], ["Ti", "3a", 0, 0, 0.4987], ["O", "9b", 0.0013, 0.3136, 0.1072], ["O", "9b", 0.0416, 0.6777, 0.2697]], "relaxed_in": "r²SCAN+U (U = 2.4 eV on Ni, 1 eV on Cr and 1.4 eV on Ti)", "starting_structure": "a calculated one from the Alexandria database"}, "ground_state": {"method": "r²SCAN+U", "program": "dft", "energy_above_hull_meV_per_atom": 16, "magnetic_order": "ferrimagnetic"}, "notes_on_the_results": {"notes": ["Of the 8.83 that the ions add to the mean permittivity, 1.72 comes from the vibration at 461 cm⁻¹ (kinetic energy 82% O and 10% Cr), 1.07 from that at 502 cm⁻¹ (89% O) and 1.04 from that at 361 cm⁻¹ (70% O and 30% Cr). The lowest vibration that adds 0.1 or more is at 246 cm⁻¹ (69% Ni, 13% Ti and 11% Cr), and adds 0.28. The polar vibrations' mean frequency, weighted by what each adds and taken over inverse squares, is 383 cm⁻¹.", "The lowest optical vibration's kinetic energy is 58% Ni, 23% Cr and 13% Ti, and the highest one's 99% O.", "For comparison, the crystal was relaxed again and calculated wholly in PBEsol, with a U of 2.8 eV on Cr and 6.2 eV on Ni. Its volume there is 0.7% smaller. Its gap on the k-mesh is then 2.24 eV. That gives a mean electronic permittivity of 6.60 and a static one of 15.5, with the lowest vibration at 205 cm⁻¹. That relaxation, and any run in PBEsol with phonons or Berry phases, count in this record's times, but not in its values."]}, "run_times": {"this_property": ["r²SCAN+U finite-difference Γ-point phonons with their ground state (10 atoms, 162 k-points, spin-polarised): 2.0 min on 16 vCPUs (AMD EPYC).", "r²SCAN+U single point with Berry-phase polarisation (10 atoms, 6×6×6 k-mesh, spin-polarised): 16 s on 4 vCPUs (AMD EPYC).", "r²SCAN+U single point with Berry-phase polarisation, 20 runs (10 atoms, 6×6×6 k-mesh, spin-polarised): 15 to 27 s each on 16 vCPUs (AMD EPYC), summing to 6.2 min.", "HSE06 single point (10 atoms, 50 k-points, spin-polarised): 18 s on 16 vCPUs (AMD EPYC).", "HSE06 DFPT permittivity and Born charges with their ground state (10 atoms, 50 k-points, further k-points of its own for the field's response, spin-polarised): 1.9 min on 16 vCPUs (AMD EPYC).", "PBEsol+U single point, 2 runs (10 atoms, spin-polarised): 11 s (98 k-points) and 22 s (432 k-points) on 4 vCPUs (AMD EPYC).", "PBEsol+U relaxation (10 atoms, 98 k-points, spin-polarised, 6 steps): 15 s on 4 vCPUs (AMD EPYC).", "PBEsol+U single point with band energies (10 atoms, 432 k-points, bands at 115 k-points, spin-polarised): 12 s on 16 vCPUs (AMD EPYC).", "PBEsol+U single point with band energies, 2 runs (10 atoms, 432 k-points, spin-polarised): 23 s (bands at 15 k-points) and 28 s (bands at 61 k-points) on 4 vCPUs (AMD EPYC).", "PBEsol+U DFPT Γ-point phonons, permittivity and Born charges with their ground state (10 atoms, 196 k-points, further k-points of its own for the field's response, spin-polarised): 49 s on 16 vCPUs (AMD EPYC).", "Together these used 3.2 vCPU-hours."]}}